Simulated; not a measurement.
{"formula": "Sc2NbNi9", "space_group": "P4/mmm", "property": "orbital make-up of the electronic states", "method": {"name": "r²SCAN, with Löwdin's projections of the states", "program": "our DFT code", "known_error": "In our tests on 61 crystals, our DFT code and VASP agreed within 0.05 eV on a centre and 1 point on a share nine times in ten, but another choice of orbitals often changes a share by 10 to 60% of itself, and typically moves a centre by 0.1 eV, or by 0.3 for an early metal's d and 0.7 for a metal's p."}, "notes": ["Our DFT code projects the states on free atoms' orbitals, made orthogonal by Löwdin's method, and our own script averages over energy, so counts and shares are approximate.", "A shell's centre is the mean energy of the middle 80% of its filled states, over all its element's atoms, and its marks are the means around their 10% and 90% points. Its count includes its share of the bonds, so a formally empty shell has one too.", "Energies are from the Fermi level, and states are counted down to −12 eV, or −17 for Sc 3d and Nb 4d. A shell may have gaps between its marks, so its centre is a mean and needn't be a level. Weight in a distant band can pull a mark far out, and the centre too.", "Densities of states are of both spins, and are converged to about 5%, except beside narrow peaks and in dips. Those at the Fermi level are averaged over about 0.1 eV, so beside a steep edge they take in its tail.", "The rest of the states lies in shells that aren't named, such as most elements' outer s, or in no orbital, as between the atoms. Most metals' empty p shells aren't projected on, so their neighbours' counts and shares take in part of that weight.", "The d shell of Sc is wide enough to take in part of the neighbours' states, so its weight in the filled states and at the Fermi level can be too high."], "caution": "The crystal's structure or ground state is in some doubt; see the notes after the results.", "values": {"filled_shells": {"Sc 3d": {"electrons_per_atom": 2.1, "centre_eV": -2.5, "lower_mark_eV": -4.3, "upper_mark_eV": -0.7}, "Nb 4d": {"electrons_per_atom": 4.4, "centre_eV": -3.49, "lower_mark_eV": -5.1, "upper_mark_eV": -1.2}, "Ni 3d": {"electrons_per_atom": 8.9, "centre_eV": -1.89, "lower_mark_eV": -3.5, "upper_mark_eV": -0.6}}, "states_at_the_fermi_level_per_eV_per_atom": 0.34, "mean_states_per_eV_per_atom_in_ranges_from_the_fermi_level": {"−1.5 to 0 eV": 1.9, "−0.3 to 0 eV": 0.97, "0 to 0.3 eV": 0.16, "0 to 1.5 eV": 0.59}, "shares_at_the_fermi_level_percent": {"Ni 3d": 83, "Nb 4d": 4, "Sc 3d": 3, "the rest": 10}, "states_at_the_fermi_level_per_eV_per_atom_of_its_element": {"Sc 3d": 0.066, "Nb 4d": 0.15, "Ni 3d": 0.38}}, "structure": {"cell": {"a": 3.653, "c": 11.003}, "sites": [["Sc", "2g", 0, 0, 0.3352], ["Nb", "1a", 0, 0, 0], ["Ni", "1c", 0.5, 0.5, 0], ["Ni", "2e", 0, 0.5, 0.5], ["Ni", "2h", 0.5, 0.5, 0.3296], ["Ni", "4i", 0, 0.5, 0.1606]], "relaxed_in": "r²SCAN", "starting_structure": "a calculated one from the Alexandria database"}, "ground_state": {"method": "r²SCAN", "program": "our DFT code", "energy_above_hull_meV_per_atom": 5, "magnetic_order": "ferromagnetic", "kind_of_order_is_decided_in_this_method": false}, "notes_on_the_results": {"notes": ["Within 1.5 eV of the Fermi level the density of states, per eV and atom and averaged over about 0.1 eV, is highest (3.08) at −1.25 eV. Within 1.5 eV of the Fermi level it is lowest (0.046) at +0.50 eV.", "The remaining notes are on the crystal's structure and ground state.", "The magnetic order is undecided, since no order with opposed spins was tried. DFT often gives a metal weak moments that the real one lacks, so this one's may not be real."]}, "run_times": {"this_property": ["Our DFT code, r²SCAN single point with density of states (12 atoms, 400 k-points, 1,944-point k-mesh for the density of states, spin-polarised): 81 s on 16 vCPUs (AMD EPYC)."]}}